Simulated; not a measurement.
{"formula": "La7Co2Zn2", "space_group": "Cmmm", "property": "plasma frequency and Fermi velocity", "method": {"name": "r²SCAN", "program": "The DFT code and BoltzTraP2 26.3.1", "known_error": "In our tests on 28 metals, its plasma frequencies missed the measured ones by 13% in the median and were mostly too high, most of all in the magnets Fe and FeSn, at 1.7 and 2.6 times the measured."}, "notes": ["BoltzTraP2 interpolated the bands from 749 irreducible k-points. The sums over the Fermi surface are at 300 K, without spin–orbit coupling. The plasma frequency is Drude's, unscreened. All electrons are taken to have one mean free path λ, which isn't calculated. Correlations that make electrons heavier are left out.", "The remaining notes are on the crystal's structure and ground state.", "r²SCAN puts the magnetic metals Cr, Fe and Co too low in energy beside many of their compounds, so one that has been made can seem unstable, most of all where that element is among its competing phases."], "structure": {"cell": {"a": 7.843, "b": 11.525, "c": 7.047}, "sites": [["La", "2a", 0, 0, 0], ["La", "4l", 0, 0.5, 0.2513], ["La", "8m", 0.25, 0.25, 0.2529], ["Co", "4i", 0, 0.3, 0], ["Zn", "4h", 0.1557, 0, 0.5]], "relaxed_in": "r²SCAN", "starting_structure": "a calculated one from the Alexandria database"}, "values": {"plasma_frequency_eV": 2.92, "rms_fermi_velocity_1e5_m_per_s": 2.87, "resistivity_times_mean_free_path_1e-16_ohm_m2": 18.0, "lowest_plasma_frequency_eV": 2.65, "highest_plasma_frequency_eV": 3.1, "resistivity_times_mean_free_path_along_best_axis_1e-16_ohm_m2": 15.4, "resistivity_times_mean_free_path_along_worst_axis_1e-16_ohm_m2": 20.8}, "ground_state": {"method": "r²SCAN", "program": "dft", "energy_above_hull_meV_per_atom": 108, "magnetic_order": "none"}, "notes_on_the_results": {"notes": ["The plasma frequency is 3.10 eV along b, 2.99 along c and 2.65 along a, with a root mean square of 2.92. On their own k-mesh, these sums have 1.14 states per eV and atom at the Fermi level.", "The resistivity times λ is 15.4 × 10⁻¹⁶ Ω m² along b, 18.7 along c and 20.8 along a, with a harmonic mean of 18.0."]}, "run_times": {"this_property": ["r²SCAN single point with band energies, 7 runs (11 atoms, 150 k-points): from 23 s (bands at 48 k-points) to 82 s (bands at 749 k-points) on 16 vCPUs (Intel Xeon), summing to 5.8 min.", "BoltzTraP2, band interpolation and Boltzmann transport, 4 runs (11 atoms): from 4 s (8 bands, 48 irreducible k-points) to 7 s (9 bands, 749 irreducible k-points) on 4 vCPUs (AMD EPYC), summing to 20 s.", "Together these used 93 vCPU-minutes."]}}